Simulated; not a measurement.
{"formula": "Sr2MgPt3Ga4", "space_group": "P-4m2", "property": "Bader charges", "method": {"name": "r²SCAN, with Bader's analysis of the density", "program": "our DFT code", "known_error": "In our tests on over 100 crystals, our DFT code's and VASP's mean charges of an element differed by 0.01 e in the median, and by about 0.3 e at most, in perchlorates, where our DFT code's match a calculation with all the electrons."}, "notes": ["Sites are numbered by element in the order of the structure's list, and are given only where an element's atoms differ by 0.05 e or more.", "A Bader charge is not an oxidation state: in a salt it's usually smaller, and in an alloy it also counts how the atoms share the space.", "Our own script averages the atoms' charges, and gives any maximum of the density on a bond between two like atoms of a non-metal or metalloid to those atoms.", "Electrons between the atoms, as in an electride, count as an atom's unless the density has a maximum there.", "The values leave out spin–orbit coupling."], "values": {"mean_charges_e": {"Sr": 1.41, "Mg": 1.49, "Pt": -1.51, "Ga": 0.06}, "charges_of_unlike_sites_e": {"Pt1": -1.62, "Pt2": -1.46, "Ga1": 0.49, "Ga2": 0.51, "Ga3": -0.38}, "mean_basin_volumes_Å3": {"Sr": 18.2, "Mg": 6.9, "Pt": 28.6, "Ga": 18.7}}, "structure": {"cell": {"a": 4.326, "c": 10.893}, "sites": [["Sr", "2g", 0, 0.5, 0.2592], ["Mg", "1a", 0, 0, 0], ["Pt", "1b", 0.5, 0.5, 0], ["Pt", "2g", 0, 0.5, 0.6253], ["Ga", "1c", 0.5, 0.5, 0.5], ["Ga", "1d", 0, 0, 0.5], ["Ga", "2g", 0, 0.5, 0.8584]], "relaxed_in": "r²SCAN", "starting_structure": "a calculated one from the Alexandria database"}, "ground_state": {"method": "r²SCAN", "program": "our DFT code", "energy_above_hull_meV_per_atom": 66, "magnetic_order": "none"}, "run_times": {"this_property": ["Our DFT code, r²SCAN single point with Bader charges (10 atoms, 432 k-points): 33 s on 4 vCPUs (AMD EPYC)."]}}